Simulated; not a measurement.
{"material": "amorphous In₂O₃", "defect": "B in place of In", "method": "These results are calculated by density functional theory, in the hybrid HSE06 unless a key names another functional. The film is modelled by 6 periodic cells, with no surface, which were chosen from 8 for a low energy and a wide gap. First the learned potential PET-MAD-S 1.6 quenched them from the melt at about 60 K/ps, with springs to keep hot anions from pairing. r²SCAN then aged each by keeping whichever of over 100 local disturbances lowered it, and r²SCAN+rVV10 relaxed it to zero stress. Plain r²SCAN then relaxed its atoms once more. Each site is a random In atom of a cell. The film only relaxes about the defect, and isn't melted or annealed with it, so an impurity that was there during growth may be bonded otherwise. Our plane-wave PAW DFT code relaxed each charge at fixed volume and spin, first in r²SCAN (500 eV) from distorted starts and from the neighbouring charges' structures, and then in HSE06 (450 eV) from the best of those, at the k-point (¼, ¼, ¼), with Γ too for the band edges. Spin–orbit coupling and zero-point motion are left out. Charged cells have Kumagai and Oba's correction, and vertical levels that of Gake et al., both in our own code, with the film's dielectric constants from perturbation theory in r²SCAN, at Γ in one to three of its cells.", "known_error": "In our tests, mostly on vacancies, H and main-group guests in oxides and nitrides, a site's thermodynamic level in HSE06 moved by 0.05 eV in VASP at the same structures (root mean square), by 0.2 in a cell four times as large, and by 0.2 with 60% more starts, which moved a mean of six sites by 0.1. Most hardly moved, and a few by 1 eV or more. Those starts moved HSE06's vertical levels by 0.4 eV, and formation energies in both HSE06 and r²SCAN by 0.2, apart from two sites in Si₃N₄. Where we compared them, HSE06's gaps of such cells lay from about 1.5 eV under measured ones (SiO₂ and AlN) to about 1 over (Nb₂O₅), so whether a level near an edge is in a real film's gap isn't settled.", "check_against_measurements": "In HSE06, eleven vertical levels in amorphous oxides were 0.9 eV from measured absorption, photoemission and detrapping energies (root mean square), which misses our bar of 0.6, though an absorption also has the attraction that these leave out. The error in a change was 1.2 eV, against 2.1 for predicting none. HSE06's thermodynamic levels in two silicate glasses failed against redox potentials in melts: under 80% of pairs were in order, and changes were worse than predicting none. A melt compensates each charge and these cells don't, and the errors follow the defect's charge, by about 1 eV for each unit.", "definitions": "A level is the Fermi level at which two relaxed charges are equal in energy, whatever barrier lies between them. A vertical level keeps the atoms of its first charge, and has no attraction between electron and hole. Each method's edges are its own highest filled and lowest empty levels of the same cell with nothing added. They can be tail states, and they and the film's own traps can lie on the miscoordinated atoms that a fast quench leaves. U is the level at which a charge gains an electron less that at which it loses one. It is given only at sites where every carrier is on or beside the defect, and the spin on the B changes in both steps with no bond between anions made or broken, so its mean needn't be the difference of the mean levels. A carrier counts as spread if under about half of it lies in a sphere of 15 atoms' volume. So small a cell can't hold a shallow, hydrogen-like state. A state with no unpaired electron is spin-restricted. Each method has its own state of each charge, which is the lowest that it found, except that one with a spread carrier has to be 0.7 eV lower to count, and one with a carrier trapped elsewhere 0.5 eV. Charges that weren't tried can be lower, as the film itself can trap further carriers. A bond is any contact within 0.45 Å of the covalent radii's sum that no third atom bridges at over 80°. Formation energies have the Fermi level at the method's own valence edge, and exchange atoms with α-rhombohedral B and tetragonal In. They leave out what the glass itself gained, where undoing the defect shows a gain. If the B held all the change, its formal valence would be the charge plus 3. An atom's spin or share is that in its Voronoi cell.", "charges_tried": ["+1", "0", "−1"], "site": "1 of 6", "place_angstrom": [4.2, 5.75, 4.13], "bonds_of_the_In_that_was_there_in_r2scan": "O at 2.14, O at 2.15, O at 2.15, O at 2.17, O at 2.21, O at 2.23 Å", "the_host_cells_atoms_by_number_of_bonds_in_r2scan": {"In": {"5": 13, "6": 28, "7": 1}, "O": {"3": 12, "4": 51}}, "structure_before_relaxing_made_from_the_r2scan_host": {"lattice_angstrom": [[11.032, 0.12, -0.12], [0.121, 11.403, -0.137], [-0.122, -0.139, 10.785]], "positions_angstrom": {"In1": [1.84, 6.7, 9.29], "In2": [9.65, 4.87, 6.31], "In3": [7.88, 2.33, 7.94], "In4": [6.54, 10.0, 7.52], "In5": [6.27, 4.1, 5.9], "In6": [9.14, 10.82, 5.7], "In7": [10.49, 5.0, 2.98], "In8": [1.48, 9.78, 8.03], "In9": [4.71, 3.44, 9.56], "In10": [9.07, 2.32, 4.21], "In11": [7.63, 8.54, 10.56], "In12": [1.3, 7.07, 5.53], "In13": [3.9, 9.38, 10.35], "In14": [7.4, 5.58, 8.67], "In15": [5.98, 8.79, 2.44], "In16": [9.4, 11.39, 9.0], "In17": [10.43, 6.89, 0.0], "In18": [6.09, 0.4, -0.04], "In19": [8.51, 10.86, 2.52], "In20": [5.63, 0.68, 4.68], "In21": [3.38, 11.33, 2.55], "In22": [8.11, 2.72, 0.98], "In23": [0.84, 10.87, 4.02], "In24": [10.73, 3.53, 9.24], "In25": [0.56, 1.65, 6.93], "In26": [2.47, 4.25, 6.71], "In27": [9.64, 7.98, 3.02], "In28": [0.61, 9.61, 0.47], "In29": [5.18, 3.11, 2.17], "In30": [4.46, 6.92, 7.6], "In31": [0.08, 1.75, 1.26], "In32": [7.37, 5.61, 2.56], "In33": [3.83, 9.44, 5.34], "In34": [2.07, 2.82, 3.87], "In35": [2.38, 7.63, 2.38], "In36": [2.73, 0.99, 10.05], "In37": [7.23, 7.51, 5.22], "In38": [3.84, 1.33, 7.13], "In39": [9.63, 8.28, 7.76], "In40": [2.28, 4.39, 0.65], "In41": [5.04, 6.34, 0.45], "O42": [11.32, 8.32, 9.04], "O43": [1.25, 2.34, 10.48], "O44": [8.19, 3.18, 5.94], "O45": [7.68, 1.35, 9.94], "O46": [2.03, 0.44, 7.96], "O47": [2.35, 4.81, 4.66], "O48": [10.49, 6.82, 6.45], "O49": [4.59, 5.3, 6.25], "O50": [3.22, 8.25, 8.75], "O51": [1.77, 9.74, 2.3], "O52": [2.76, 11.08, 4.61], "O53": [3.21, 3.07, 8.21], "O54": [5.43, 2.2, 6.05], "O55": [7.74, 0.29, 7.35], "O56": [4.25, 8.27, 1.21], "O57": [9.4, 1.28, 2.34], "O58": [3.17, 7.62, 4.33], "O59": [4.07, -0.02, 0.77], "O60": [2.27, 2.23, 5.83], "O61": [5.77, 9.8, 9.49], "O62": [5.76, 6.7, 9.25], "O63": [0.51, 6.91, 3.53], "O64": [2.31, 6.27, 7.27], "O65": [6.32, 3.76, 8.32], "O66": [4.71, 1.2, 9.24], "O67": [3.56, 5.47, -0.8], "O68": [9.75, 8.83, 0.98], "O69": [7.11, 10.25, 1.09], "O70": [8.75, 7.01, 9.4], "O71": [9.45, 6.16, 1.63], "O72": [8.15, 9.0, 6.35], "O73": [1.39, 7.55, 0.58], "O74": [6.29, 4.51, 0.84], "O75": [9.89, 3.36, 0.29], "O76": [3.86, 2.96, 0.55], "O77": [7.71, 0.51, 4.41], "O78": [5.44, 8.33, 6.4], "O79": [8.49, 3.82, 2.78], "O80": [10.48, 10.32, 7.35], "O81": [6.51, 1.6, 1.68], "O82": [0.45, 3.77, 7.38], "O83": [7.8, 9.0, 3.48], "O84": [1.85, 9.01, 6.16], "O85": [5.81, 4.33, 3.77], "O86": [10.61, 3.81, 4.65], "O87": [10.48, 0.92, 5.24], "O88": [7.49, 5.86, 6.55], "O89": [0.61, 5.17, 10.15], "O90": [10.02, 1.73, 8.23], "O91": [4.06, 1.83, 3.42], "O92": [5.01, 10.98, 6.34], "O93": [8.71, 6.36, 4.12], "O94": [8.34, 9.6, 8.96], "O95": [6.86, 7.3, 1.11], "O96": [2.03, 10.34, 10.03], "O97": [5.9, 6.99, 3.65], "O98": [10.11, 9.96, 3.85], "O99": [1.35, 1.07, 2.79], "O100": [1.04, 3.75, 2.24], "O101": [5.05, 10.3, 3.54], "O102": [3.52, 5.69, 2.01], "O103": [8.98, 4.29, 8.34], "O104": [10.66, 11.5, -0.05], "B105": [4.2, 5.75, 4.13]}}, "gap_in_hse06_ev": 2.2, "gap_in_r2scan_ev": 1.18, "levels": [{"charges": "+1/0", "above_valence_edge_in_hse06_ev": 1.03, "below_conduction_edge_in_hse06_ev": 1.16, "above_valence_edge_in_r2scan_ev": 0.3, "notes_on_hse06": ["Here a carrier lies mainly on the film's atoms beyond the defect's first neighbours at charge +1, in a trap that the film has anyway or that the defect made."]}, {"charges": "0/−1", "above_valence_edge_in_hse06_ev": null, "below_conduction_edge_in_hse06_ev": null, "notes_on_hse06": ["Here there is no value, as a carrier is spread over the cell at charge −1."]}], "states_in_hse06": [{"charge": "+1", "unpaired_electrons": 1, "carriers": "some trapped elsewhere in the film", "lowest_of_the_charges_tried_at_fermi_levels": "below 1.03 eV", "formation_energy_in_r2scan_ev": -0.41, "correction_included_in_hse06_ev": -0.09, "bonds_of_the_added_B": "O at 1.37, O at 1.37, O at 1.40 Å", "atoms_with_most_spin": [{"atom": "O47", "spin": 0.86, "from_the_added_atom_angstrom": 3.4, "bonds": "In at 2.20, In at 2.30, In at 2.35 Å"}, {"atom": "O86", "spin": 0.13, "from_the_added_atom_angstrom": 5.8, "bonds": "In at 2.04, In at 2.19, In at 2.27 Å"}], "other_minima": [{"uncorrected_energy_over_this_in_hse06_ev": 0.18, "unpaired_electrons": 1}], "unpaired_electrons_tried_in_either_method": [1], "starts": {"HSE06": 3, "r²SCAN": 15}, "largest_force_ev_per_angstrom": 0.037, "relaxed_positions_of_atoms_that_moved_over_0.15_angstrom": {"In5": [6.14, 4.18, 5.79], "In12": [1.18, 6.97, 5.66], "In26": [2.49, 4.23, 6.89], "In31": [0.04, 1.59, 1.22], "In35": [2.24, 7.7, 2.44], "In40": [2.18, 4.2, 0.5], "O47": [1.88, 4.91, 4.89], "O49": [4.42, 5.12, 6.46], "O53": [3.13, 3.0, 8.4], "O58": [3.49, 7.6, 4.14], "O64": [2.21, 6.23, 7.39], "O67": [3.51, 5.48, -0.54], "O79": [8.68, 3.8, 2.73], "O84": [1.98, 8.83, 6.14], "O85": [6.09, 4.28, 3.73], "O88": [7.33, 5.86, 6.54], "O93": [8.58, 6.45, 4.09], "O97": [5.75, 7.02, 3.66], "O100": [1.27, 3.91, 2.32], "O102": [3.91, 6.02, 2.45], "B105": [4.41, 6.77, 3.48]}}, {"charge": "0", "unpaired_electrons": 0, "lowest_of_the_charges_tried_at_fermi_levels": "above 1.03 eV", "formation_energy_in_r2scan_ev": -0.11, "bonds_of_the_added_B": "O at 1.36, O at 1.38, O at 1.40 Å", "unpaired_electrons_tried_in_either_method": [0], "starts": {"HSE06": 1, "r²SCAN": 10}, "largest_force_ev_per_angstrom": 0.023, "relaxed_positions_of_atoms_that_moved_over_0.15_angstrom": {"In5": [6.11, 4.18, 5.78], "In12": [1.19, 7.14, 5.62], "In20": [5.7, 0.73, 4.83], "In22": [7.85, 3.13, 0.46], "In23": [0.67, 11.08, 3.74], "In32": [7.32, 5.52, 2.75], "In34": [2.23, 2.71, 3.8], "In41": [5.19, 6.43, 0.36], "O45": [7.7, 1.26, 9.77], "O47": [2.85, 4.62, 4.52], "O49": [4.61, 4.93, 6.99], "O52": [2.6, 10.98, 4.51], "O53": [3.05, 3.0, 8.36], "O54": [5.56, 2.22, 6.33], "O57": [9.83, 0.96, 2.61], "O58": [3.04, 6.99, 4.29], "O65": [6.61, 3.67, 9.18], "O67": [3.55, 5.49, -0.58], "O74": [6.27, 4.68, 1.03], "O75": [9.82, 3.33, 0.14], "O79": [8.59, 3.72, 2.6], "O81": [6.61, 1.8, 1.43], "O84": [2.08, 8.89, 6.25], "O85": [6.0, 4.16, 3.77], "O88": [7.32, 5.84, 6.55], "O91": [4.24, 1.7, 3.51], "O99": [1.55, 1.12, 2.6], "O102": [3.15, 5.63, 2.36], "B105": [3.08, 5.7, 3.74]}}, {"charge": "−1", "unpaired_electrons": 1, "carriers": "some spread over the cell", "bonds_of_the_added_B": "O at 1.36, O at 1.38, O at 1.40 Å", "atoms_with_most_spin": [{"atom": "In20", "spin": 0.02, "from_the_added_atom_angstrom": 5.7, "bonds": "O at 2.07, O at 2.12, O at 2.18, O at 2.20, O at 2.33 Å"}], "unpaired_electrons_tried_in_either_method": [1], "starts": {"HSE06": 2, "r²SCAN": 12}, "largest_force_ev_per_angstrom": 0.02, "relaxed_positions_of_atoms_that_moved_over_0.15_angstrom": {"In3": [7.8, 2.32, 7.81], "In5": [6.11, 4.18, 5.78], "In12": [1.19, 7.14, 5.61], "In20": [5.71, 0.74, 4.83], "In22": [7.85, 3.14, 0.46], "In23": [0.68, 11.08, 3.74], "In32": [7.32, 5.52, 2.75], "In34": [2.23, 2.71, 3.8], "In41": [5.18, 6.43, 0.36], "O45": [7.7, 1.26, 9.78], "O47": [2.86, 4.61, 4.53], "O49": [4.61, 4.93, 7.0], "O52": [2.6, 10.99, 4.51], "O53": [3.04, 3.0, 8.36], "O54": [5.56, 2.22, 6.34], "O57": [9.83, 0.96, 2.61], "O58": [3.04, 6.99, 4.29], "O65": [6.62, 3.67, 9.18], "O67": [3.55, 5.49, -0.58], "O74": [6.27, 4.69, 1.03], "O75": [9.82, 3.34, 0.14], "O79": [8.59, 3.72, 2.6], "O81": [6.61, 1.8, 1.43], "O84": [2.07, 8.9, 6.24], "O85": [6.0, 4.16, 3.77], "O88": [7.31, 5.85, 6.55], "O91": [4.24, 1.7, 3.51], "O99": [1.55, 1.12, 2.59], "O102": [3.17, 5.63, 2.36], "O103": [9.0, 4.35, 8.2], "B105": [3.09, 5.7, 3.74]}}]}